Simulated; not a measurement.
{"formula": "C20H20N4", "space_group": "P-1", "property": "effective masses", "method": {"name": "r²SCAN+rVV10 without spin–orbit coupling or phonons, as the bare bands' conductivity masses, averaged over each edge's carriers at 300 K", "program": "The DFT code and BoltzTraP2 26.3.1"}, "notes": ["A carrier's mass is the harmonic mean over directions.", "The distance to the next band is the least at one k-point, among the states within 0.1 eV of the edge.", "A density-of-states mass gives the effective density of states at 300 K, and can lie under the conductivity mass where a band isn't parabolic.", "Values are capped at 50 mₑ. A heavier mass is only rough, and the interpolation's noise can make it far too light.", "Coordinates of k are in the reciprocal axes of the conventional cell.", "The remaining notes are on the crystal's structure and ground state.", "In a crystal of molecules, the gap in r²SCAN+rVV10 was typically 35 to 45% narrower than by G₀W₀ in our tests."], "values": {"electron_mass_mₑ": 9.2, "electron_masses_by_direction_mₑ": {"at 5° from b": 4.6, "at 16° from c": 14, "at 5° from the normal to the bc plane": 26}, "electron_density_of_states_mass_mₑ": 6.7, "effective_density_of_conduction_states_at_300_K_per_cm3": 4.3e+20, "conduction_bottom_at": "zone-boundary point k = (0.5, 0.5, 0.5)", "distance_to_the_next_conduction_band_eV": 0.2, "hole_mass_mₑ": 22, "hole_masses_by_direction_mₑ": {"at 16° from [1−10]": 13, "at 18° from c": 17, "at 20° from [110]": "over 50"}, "hole_density_of_states_mass_mₑ": 13, "effective_density_of_valence_states_at_300_K_per_cm3": 1.1e+21, "valence_top_at": "zone-boundary point k = (0.5, 0, 0.5)", "distance_to_the_next_valence_band_eV": 0.18}, "structure": {"cell": {"a": 6.037, "b": 7.04, "c": 9.964, "alpha": 79.33, "beta": 75.23, "gamma": 79.34}, "sites": [["C", "2i", 0.0651, 0.2218, 0.0478], ["C", "2i", 0.1024, 0.2251, 0.7996], ["C", "2i", 0.135, 0.7136, 0.1811], ["C", "2i", 0.1733, 0.7138, 0.9339], ["C", "2i", 0.1702, 0.1825, 0.1645], ["C", "2i", 0.2013, 0.1913, 0.9151], ["C", "2i", 0.2569, 0.1963, 0.6583], ["C", "2i", 0.2707, 0.6836, 0.049], ["C", "2i", 0.2646, 0.5362, 0.5651], ["C", "2i", 0.4122, 0.6986, 0.5134], ["H", "2i", 0.1251, 0.5739, 0.6543], ["H", "2i", 0.1522, 0.1889, 0.5837], ["H", "2i", 0.2173, 0.6903, 0.2691], ["H", "2i", 0.1832, 0.5209, 0.4809], ["H", "2i", 0.2793, 0.6908, 0.831], ["H", "2i", 0.3061, 0.8345, 0.4804], ["H", "2i", 0.373, 0.0579, 0.6677], ["H", "2i", 0.3849, 0.1385, 0.9016], ["H", "2i", 0.4549, 0.6368, 0.0363], ["H", "2i", 0.4847, 0.7227, 0.5992], ["N", "2i", 0.2577, 0.149, 0.2588], ["N", "2i", 0.4023, 0.3514, 0.6065]], "relaxed_in": "r²SCAN+rVV10", "starting_structure": "a measured one from the Crystallography Open Database"}, "ground_state": {"method": "r²SCAN+rVV10", "program": "dft", "energy_above_hull_meV_per_atom": 204, "magnetic_order": "none"}, "notes_on_the_results": {"notes": ["Holes, whose edge lies at the zone-boundary point k = (0.5, 0, 0.5): 13.3 mₑ at 16° from [1−10], 17.4 at 18° from c and 210 at 20° from [110], with a harmonic mean of 21.8. Their density-of-states mass, with all bands and valleys, is 12.6 mₑ. At the edge's own wavevector, the next band lies 0.30 eV lower. Among the states within 0.1 eV of the edge, that vertical distance falls to about 0.18 eV."], "on_the_method": {"known_error": "We have no test on crystals of molecules or on bands as narrow as its electrons' and holes', whose masses depend strongly on the functional, and whose real carriers often hop as small polarons."}}, "run_times": {"this_property": ["r²SCAN+rVV10 single point with band energies, 4 runs (44 atoms, 24 k-points): from 16 s (bands at 71 k-points) to 30 s (bands at 320 k-points) on 16 vCPUs (Intel Xeon), summing to 92 s.", "BoltzTraP2, band interpolation and Boltzmann transport (44 atoms, 4 bands, 318 irreducible k-points): 3 s on 4 vCPUs (AMD EPYC).", "Together these used 25 vCPU-minutes."]}}